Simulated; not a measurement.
{"fragment": "Ti(CH2)", "formula": "TiCH2", "face": "Al₃Ti(110)", "about": "Part of a network of reactions for the thermal atomic layer deposition of Al3Ti on itself. The slab was cut from the crystal at rev-vdW-DF2's lattice (a = 3.833, c = 8.610 Å), and is 8.1 Å thick, with its lowest 57% of atoms held and Al outermost. In rev-vdW-DF2 it had the lowest surface energy of 23 endings of 9 low-index faces that aren't polar, each in its smallest cell, at chemical potentials midway between those of the film's equilibria with its two neighbouring solids. In rev-vdW-DF2's tests of this slab with Cl, CO and an adatom, a finer k-mesh than the energies' moved an energy of adsorption by up to 0.03 eV (1.9%), a wider cell (where the site was the same) by 0.007 eV (0.5%), and more held layers by 0.07 eV (4.5%), where the percentages are of those energies' mean size.", "method": "Plane-wave PAW DFT. rev-vdW-DF2 made the structures and vibrations, from starts that learned potentials proposed, and r²SCAN+rVV10, optB88-vdW and RPBE are single points on those structures. optB88-vdW is close kin to rev-vdW-DF2, so their agreement shows little, and RPBE has no dispersion, so it binds large fragments too weakly. A star marks what is adsorbed. Each fragment is alone in its cell on a clean face, where a film that grows is crowded and rough. Energies are electronic, with no zero-point energy unless they say so. The slab is Al66Ti18, with its lowest 48 atoms held, in a cell of 1.40 nm² by 25 Å, with a dipole correction. Its k-mesh is 2×2 shifted for structures and 3×3 shifted for energies, which are extrapolated from a Gaussian smearing of 0.2 eV. Each energy had a search for lower electronic states. rev-vdW-DF2's also tested for a magnet, and the other methods have spin only where it found one. Free molecules and solids were relaxed in rev-vdW-DF2 too, in cells and meshes of their own, and each method has one cutoff for them and the slab. Atoms count as bonded within 1.22 times the sum of their covalent radii plus 0.1 Å, and hollows of different stacking aren't told apart. Wavenumbers are with the slab held still, so by the reduced mass the stretch of a bond to one of its atoms is too low, by up to about half where that atom is much the lighter.", "search": "The learned potential PET-MAD relaxed 40 starts, which were made by docking it at random sites. It then tried 16 changes to the lowest. Another learned potential relaxed 96 more starts. DFT relaxed 5 of the proposed structures.", "known_errors": ["Against 9 binding energies of H, O and small molecules on Ru, Rh and Ir, derived from measurements, the mean absolute error was 0.33 eV (29% of the mean size) in rev-vdW-DF2, 0.49 (43%) in r²SCAN+rVV10, 0.33 (29%) in optB88-vdW and 0.29 (25%) in RPBE. In rev-vdW-DF2, all of them were too strong. RPBE's error is mostly that of NH₃ and two alkanes, which it binds too weakly or not at all. In rev-vdW-DF2, 7 differences between them of over 0.2 eV (0.61 on average) were 25% off, and 100% had the right sign. So rev-vdW-DF2 missed our pass mark (0.2 eV and 25%, with differences under 50% off and 85% right in sign). Trends between faces are barely tested. No measured case had a halogen, a precursor or a large ligand, or was on Mo or a compound.", "In all 26 whole reactions that were checked against tabulated enthalpies (of metal halides, carbonyls and RuO₄), all four methods put the way from the gaseous precursor to the film too far uphill, by a mean 1.6 to 1.9 eV a molecule (47% to 57% of the mean size). Their spread doesn't show this error, and how it's shared among the steps is unknown.", "A random 75 early fragments were searched again, about three times as hard and from another seed. In rev-vdW-DF2 that found a state over 0.1 eV lower (3% of a mean formation energy) in 6 of them, by at most 0.8 eV. The larger ones among them had had about 50 to 65 starts on PET-MAD, where later ones have 112."], "formation_energy_eV": {"reaction": "Ti(solid) + CH4(g) → Ti(CH2)* + H2(g)", "rev-vdW-DF2": 1.02, "r²SCAN+rVV10": 0.9, "optB88-vdW": 1.0, "RPBE": 1.31, "range": "0.41 eV, 39% of their mean size (0.12 eV without RPBE)", "signs": "agree"}, "in_rev-vdW-DF2": {"bonded": "Ti to 4 Al and 1 Ti; C to 2 Al", "bonds_to_the_slab_Å": {"Ti1–Ti(s)": [2.39], "Ti1–Al(s)": [2.73, 2.73, 2.82, 2.82], "C2–Al(s)": [2.11, 2.11]}, "own_bonds_Å": {"Ti1–C2": 2.1, "Ti1–H3": 2.07, "C2–H3": 1.13, "C2–H4": 1.1}, "bader_charge_e": -0.71, "bader_charges_e": {"Ti1": 0.7, "C2": -1.44, "H3": -0.04, "H4": 0.06}, "work_function_eV": {"clean": 4.3, "with_it": 4.09}, "d_band_centre_of_the_bonded_atoms_when_clean_eV": 1.23, "moment_of_the_cell_μB": 0.82, "largest_move_of_a_slab_atom_Å": 0.15, "wavenumbers_cm-1": "117 179 208 304 324 507 553 576 716 1347 2679 3001", "poses_and_their_eV_above_it_on_the_structures_mesh": [["Ti to 4 Al and 1 Ti; C to 2 Al", 0.0], ["Ti to 5 Al; C to 2 Al", 0.27], ["Ti to 5 Al and 1 Ti; C to 2 Al and 1 Ti; H to 1 Ti", 0.41], ["Ti to 4 Al and 1 Ti; C to 1 Al", 0.43], ["Ti to 5 Al; C to 1 Al", 0.55]], "structure_Å": "Ti1 0.00 0.00 0.96; C2 0.00 -1.99 1.64; H3 0.00 -1.32 2.55; H4 0.01 -3.01 2.06; Ti(s) 0.01 0.06 -1.43; Al(s) -1.42 -2.16 0.10; Al(s) 1.37 2.31 0.08; Al(s) 1.43 -2.16 0.10; Al(s) -1.36 2.31 0.08"}, "doubts": ["Some of these results are doubtful; see the notes after them."], "notes_on_the_results": {"doubts": ["It had the program's warning on its electronic state: unconfirmed state."]}, "run_times": ["a search for a fragment's poses with the learned potential PET-MAD (88 atoms): 145 s on 16 vCPUs (AMD EPYC).", "relaxations with a learned potential, and not DFT (88 atoms): 9 s on one shared H100.", "rev-vdW-DF2 relaxation of a slab, 6 runs (84 to 88 atoms): 22 to 279 s each on 16 vCPUs (AMD EPYC, Intel Xeon).", "rev-vdW-DF2 single point on a slab, with a search for lower electronic states, 3 runs (84 to 88 atoms): 16 to 368 s each on 16 vCPUs (AMD EPYC).", "r²SCAN+rVV10 single point on a slab, with a search for lower electronic states, 2 runs (84 to 88 atoms): 87 to 949 s each on 16 vCPUs (AMD EPYC).", "optB88-vdW single point on a slab, with a search for lower electronic states, 2 runs (84 to 88 atoms): 23 to 343 s each on 16 vCPUs (AMD EPYC, Intel Xeon).", "RPBE single point on a slab, with a search for lower electronic states, 2 runs (84 to 88 atoms): 21 to 98 s each on 16 vCPUs (AMD EPYC).", "rev-vdW-DF2 force constants of an adsorbate by finite differences in the DFT code (88 atoms): 1,032 s on 16 vCPUs (Intel Xeon)."]}